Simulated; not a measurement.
{"formula": "KMnPO4·H2O", "space_group": "Pmn2_1", "property": "altermagnetism and spin splitting", "method": {"name": "r²SCAN+U (U = 1.7 eV on Mn)", "program": "dft", "known_error": "Its classing of a given order agreed with a second analysis for all 137 antiferromagnets in our tests, and r²SCAN overstated the largest splitting by 40% in the one metal that we set against photoemission (Yang et al., arXiv:2405.12575)."}, "notes": ["These values belong to the calculated collinear order, which may well not be the real one, and another order would have others.", "In the calculated order, spins are opposed in all of the Mn–Mn pairs at 3.76 Å and in none at 4.86 Å. The real crystal's pattern can be another.", "A mean splitting is over a k-mesh with points where symmetry allows no splitting, which in our tests made it typically 5% too low, and can hide most of a small one.", "The remaining notes are on the crystal's structure and ground state.", "In our tests on oxides of divalent Mn or Ni, the gap in r²SCAN with a U was mostly too narrow, by up to 1.8 eV.", "r²SCAN+U can choose the wrong magnetic order, or give one to a crystal that really has none."], "caution": "Some of these results are doubtful; see the notes after them.", "values": {"is_altermagnet": true, "largest_spin_moment_within_a_sphere_μB": 4.21, "wave_type": "d", "mean_splitting_in_the_top_1_eV_of_filled_states_eV": 0.003, "mean_splitting_in_the_bottom_1_eV_of_empty_states_eV": 0.003, "largest_splitting_in_those_filled_states_eV": 0.024, "is_clearly_below_other_sorts_of_order": false, "best_other_order_less_best_altermagnet_meV_per_magnetic_atom": 0.0}, "structure": {"cell": {"a": 5.687, "b": 8.326, "c": 4.864}, "sites": [["K", "2a", 0, 0.0398, 0], ["Mn", "2a", 0, 0.481, 0.111], ["H", "4b", 0.1363, 0.2977, 0.5564], ["P", "2a", 0, 0.7202, 0.546], ["O", "2a", 0, 0.2853, 0.4362], ["O", "2a", 0, 0.6845, 0.8547], ["O", "2a", 0, 0.8998, 0.4934], ["O", "4b", 0.2175, 0.6378, 0.4055]], "relaxed_in": "r²SCAN+U (U = 1.7 eV on Mn)", "starting_structure": "a calculated one from the Materials Project"}, "ground_state": {"method": "r²SCAN+U", "program": "dft", "energy_above_hull_meV_per_atom": 0, "magnetic_order": "antiferromagnetic"}, "notes_on_the_results": {"notes": ["It is an altermagnet, of d-wave type. No translation or inversion takes one spin's atoms to the other's, but a twofold screw rotation does. So the two spins' bands are split, with a sign that changes across two surfaces through Γ. Of the orders that were searched, the best that isn't an altermagnet lies within 0.5 meV per Mn of it, which is too close to rank. That compares the best order of each sort on the structure and k-points of the search's rougher runs, and so leaves out what each gains by relaxing. The two oppose about the same shares of the near pairs of spins, so a list of orders by those shares may show them as one. An order that alternates from cell to cell is no altermagnet. For each of the 7 distinct ways to double the cell, the one that is most like this order was also run, with no atom moved from this order's own relaxed structure. The lowest of those, which alternates across the (010) planes, lies within 0.5 meV per Mn of it, which is too close to rank. The energy that is given for the best other order counts the lowest of the doubled cells too.", "The splittings leave out spin–orbit coupling, and are between each band and the same band of the other spin at its k-point. The largest splitting found in the top 1 eV of the filled states is 0.024 eV, between −0.06 and −0.04 eV from the valence top, at a point near k = (0.5, 0.25, 0.14). Bands are paired in order of energy, which understates a splitting where they cross. Here k is in the reciprocal axes of the conventional cell."]}, "run_times": {"this_property": ["r²SCAN+U single point, 8 runs (spin-polarised): from 16 s (20 atoms, 96 k-points) to 29 s (40 atoms, 48 k-points) on 16 vCPUs (AMD EPYC), summing to 3.1 min."]}}